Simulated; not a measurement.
{"formula": "Rb2SiTeSeS", "space_group": "C2/m", "property": "orbital make-up of the electronic states", "method": {"name": "r²SCAN+rVV10, with Löwdin's projections of the states", "program": "our DFT code", "known_error": "In our tests on 61 crystals, our DFT code and VASP agreed within 0.05 eV on a centre and 1 point on a share nine times in ten, but another choice of orbitals often changes a share by 10 to 60% of itself, and typically moves a centre by 0.1 eV, or by 0.3 for an early metal's d and 0.7 for a metal's p."}, "notes": ["Our DFT code projects the states on free atoms' orbitals, made orthogonal by Löwdin's method, and our own script averages over energy, so counts and shares are approximate.", "A shell's centre is the mean energy of the middle 80% of its filled states, over all its element's atoms, and its marks are the means around their 10% and 90% points. Its count includes its share of the bonds, so a formally empty shell has one too.", "Energies are from the valence-band top, and states are counted down to −17 eV. A shell may have gaps between its marks, so its centre is a mean and needn't be a level. Weight in a distant band can pull a mark far out, and the centre too.", "The shares of the highest filled and the lowest empty state are means over any states that are degenerate with them. Those within 0.3 eV can differ, since a flatter band nearby can outweigh that state.", "These states are calculated without spin–orbit coupling, which would split Rb 4p, Se 4p and Te 5p.", "The remaining notes are on the crystal's structure and ground state.", "The gap in r²SCAN+rVV10 is typically 20 to 30% too narrow, by our tests.", "With spin–orbit coupling a gap in r²SCAN+rVV10 is usually too narrow, so it needn't be nearer the real one than the gap without."], "caution": "Some of these results are doubtful; see the notes after them.", "structure": {"cell": {"a": 14.459, "b": 7.171, "c": 10.12, "beta": 126.98}, "sites": [["Rb", "4i", 0.0882, 0, 0.3449], ["Rb", "4i", 0.3193, 0, 0.2064], ["Si", "4i", 0.3913, 0, 0.8277], ["Te", "4i", 0.2001, 0, 0.771], ["Se", "4i", 0.3878, 0, 0.6058], ["S", "4g", 0, 0.2741, 0]], "relaxed_in": "r²SCAN+rVV10", "starting_structure": "a calculated one from the Open Quantum Materials Database"}, "values": {"filled_shells": {"Rb 4p": {"electrons_per_atom": 6.0, "centre_eV": -10.57, "lower_mark_eV": -10.8, "upper_mark_eV": -10.3}, "Si 3p": {"electrons_per_atom": 2.3, "centre_eV": null, "lower_mark_eV": null, "upper_mark_eV": -2.4}, "Te 5s": {"electrons_per_atom": 1.8, "centre_eV": -9.75, "lower_mark_eV": -10.9, "upper_mark_eV": -5.9}, "Te 5p": {"electrons_per_atom": 4.8, "centre_eV": -0.93, "lower_mark_eV": -3.5, "upper_mark_eV": -0.2}, "Se 4p": {"electrons_per_atom": 4.9, "centre_eV": -1.4, "lower_mark_eV": -4.1, "upper_mark_eV": -0.4}, "S 3p": {"electrons_per_atom": 4.7, "centre_eV": -3.1, "lower_mark_eV": -6.3, "upper_mark_eV": -0.9}}, "shares_within_0.3_eV_of_the_valence_band_top_percent": {"Te 5p": 69, "Se 4p": 19, "S 3p": 9, "the rest": 3}, "shares_within_0.3_eV_of_the_conduction_band_bottom_percent": {"S 3p": 20, "Si 3p": 10, "Te 5p": 9, "Se 4p": 4, "the rest": 57}, "shares_of_the_highest_filled_state_percent": {"Te 5p": 70, "Se 4p": 19, "S 3p": 9, "the rest": 2}, "shares_of_the_lowest_empty_state_percent": {"S 3p": 20, "Si 3p": 11, "Te 5p": 6, "Se 4p": 3, "the rest": 61}}, "ground_state": {"method": "r²SCAN+rVV10", "program": "our DFT code", "energy_above_hull_meV_per_atom": 12, "magnetic_order": "none"}, "notes_on_the_results": {"notes": ["Part of Si 3p lies far down, among the s bands, which pull its lower mark down to −12.9 eV, and can pull its centre too, which comes out at −5.82 eV, so neither is given as a value.", "The highest energy at which Rb 4p holds most of the states is −10.40 eV, and the next band begins 0.25 eV above that.", "The rest of the states lies in shells that aren't named, such as most elements' outer s, or in no orbital, as between the atoms. At the conduction-band bottom it is so large that the named shells are a poor description. Most metals' empty p shells aren't projected on, so their neighbours' counts and shares take in part of that weight."]}, "run_times": {"this_property": ["Our DFT code, r²SCAN+rVV10 single point with density of states (12 atoms, 4×4×4 k-mesh, 9×9×9 k-mesh for the density of states): 64 s on 16 vCPUs (Intel Xeon)."]}}